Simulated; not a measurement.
{"formula": "CaRuO3", "space_group": "Cmcm", "property": "lattice thermal conductivity", "of": {"temperature_K": 600}, "method": {"name": "the phonons' Boltzmann equation with three-phonon, four-phonon and isotope scattering but none by spins, and wave-like tunnelling between branches, on forces from r²SCAN", "program": "The DFT code, phono3py 4.13 and FourPhonon 1.3, with our own scripts for the force constants", "known_error": "In our test of r²SCAN near 300 K on 44 crystals that are bonded in three dimensions, it lay typically 13% above single crystals' measured values and 50% above polycrystals', and one in ten was off by a factor of 2. None of those was a metal or a magnet, or held hydrogen."}, "notes": ["The crystal is taken as perfectly ordered, and any mixing of its elements on one kind of site, as in a solid solution, would usually lower the conductivity, and greatly if their masses differ widely.", "The conductivity is a mean over directions, for the perfect lattice as it is at 0 K, whether or not that survives to this temperature.", "The force constants were fitted to the forces in 64 randomly displaced supercells, with Born charges found by perturbation theory with PBEsol+U, on the crystal as relaxed in that, with a U of 3.5 eV on Ru.", "The strongest bonds set the cubic forces' share, which says little of a loosely held atom.", "The carriers' medians are weighted by the heat that each mode carries, and that of the free path needn't be the product of the other two. These medians follow whichever modes still carry the heat, so more scattering can raise them.", "The carriers' speed along a direction is only its part that way, and the figures that name no direction are of the mean.", "Branches are counted from the lowest at each wavevector.", "The phonons' mesh has 1,050 wavevectors, and a listed mode's share of the heat is that of all its equivalent wavevectors together. The modes nearest Γ also stand for the longer waves that the mesh misses, so their shares, and those of the lowest frequencies, depend on the mesh.", "Tunnelling between branches is in the conductivity, and is left out of the shares of the heat and of the medians.", "The grains' walls are taken to scatter every phonon. The values by axis within one grain have the bulk crystal's tunnelling.", "An element's sites are numbered in the order in which the structure lists them.", "The heat capacity and the diffusivity too are the vibrations' alone.", "Wavevectors q are in the reciprocal axes of the conventional cell.", "The remaining notes are on the crystal's structure and ground state.", "r²SCAN can choose the wrong magnetic order, or give one to a crystal that really has none."], "caution": "The crystal's structure or ground state is in some doubt; see the notes after the results.", "structure": {"cell": {"a": 3.132, "b": 9.772, "c": 7.289}, "sites": [["Ca", "4c", 0, 0.2499, 0.25], ["Ru", "4a", 0, 0, 0], ["O", "4c", 0, 0.929, 0.25], ["O", "8f", 0, 0.3728, 0.5514]], "relaxed_in": "r²SCAN", "starting_structure": "a calculated one from the Alexandria database"}, "values": {"conductivity_W_per_m_K": 8.0, "conductivity_by_axis_W_per_m_K": {"a": 12, "b": 4.4, "c": 7.3}, "isotopically_pure_conductivity_W_per_m_K": 8.0, "conductivity_in_100_nm_grains_W_per_m_K": 6.4, "conductivity_by_axis_within_one_100_nm_grain_W_per_m_K": {"a": 10, "b": 3.1, "c": 5.9}, "frequency_below_which_heat_is_carried_in_100_nm_grains_cm-1": {"50%": 141, "90%": 447}, "percent_of_heat_by_the_lowest_three_branches_in_100_nm_grains": 53, "lattice_thermal_diffusivity_mm2_per_s": 2.3, "isochoric_heat_capacity_MJ_per_m3_K": 3.47, "heat_carriers": {"median_free_path_nm": 10, "median_speed_km_per_s": 3.6, "median_lifetime_ps": 2.7, "percent_of_heat_capacity_that_carries_half_the_heat": 2.4}, "heat_carriers_along_the_best_direction": {"median_speed_km_per_s": 3.0, "median_lifetime_ps": 2.3, "percent_of_heat_capacity_that_carries_half_the_heat": 2.7}, "heat_carriers_along_the_worst_direction": {"median_speed_km_per_s": 2.7, "median_lifetime_ps": 5.7, "percent_of_heat_capacity_that_carries_half_the_heat": 0.31}, "frequency_below_which_heat_is_carried_cm-1": {"50%": 121, "90%": 403}, "percent_of_heat_by_frequency_cm-1": {"0 to 100": 40, "100 to 200": 35, "200 to 300": 11, "300 to 400": 3, "400 to 500": 4, "500 to 600": 3, "over 600": 3}, "percent_of_heat_by_branch": {"1": 19, "2": 21, "3": 21, "4": 6, "5": 5, "6": 2, "7 to 30": 26}, "modes_that_carry_the_most_heat": [{"branch": 3, "at": "q = (0, 1/5, 0)", "equivalent_wavevectors": 2, "frequency_cm-1": 44, "speed_km_per_s": 6.3, "lifetime_ps": 41, "percent_of_heat": 2.9}, {"branch": 3, "at": "q = (0, 0, 1/7)", "equivalent_wavevectors": 2, "frequency_cm-1": 53, "speed_km_per_s": 8.0, "lifetime_ps": 24, "percent_of_heat": 2.6}, {"branch": 3, "at": "q = (1/15, 0, 0)", "equivalent_wavevectors": 2, "frequency_cm-1": 58, "speed_km_per_s": 8.1, "lifetime_ps": 17, "percent_of_heat": 2.1}, {"branch": 1, "at": "q = (0, 1/5, 1/7)", "equivalent_wavevectors": 4, "frequency_cm-1": 36, "speed_km_per_s": 3.6, "lifetime_ps": 51, "percent_of_heat": 2.0}, {"branch": 3, "at": "q = (1/15, 0, 1/7)", "equivalent_wavevectors": 4, "frequency_cm-1": 70, "speed_km_per_s": 7.1, "lifetime_ps": 11, "percent_of_heat": 1.8}, {"branch": 2, "at": "q = (1/15, 0, 1/7)", "equivalent_wavevectors": 4, "frequency_cm-1": 49, "speed_km_per_s": 5.0, "lifetime_ps": 21, "percent_of_heat": 1.6}, {"branch": 2, "at": "q = (1/15, 1/5, 0)", "equivalent_wavevectors": 4, "frequency_cm-1": 40, "speed_km_per_s": 4.0, "lifetime_ps": 32, "percent_of_heat": 1.6}, {"branch": 1, "at": "q = (1/15, 1/5, 1/7)", "equivalent_wavevectors": 8, "frequency_cm-1": 43, "speed_km_per_s": 3.6, "lifetime_ps": 16, "percent_of_heat": 1.2}], "heat_capacity_weighted_anharmonic_linewidth_percent_of_frequency": 2.2, "cubic_forces_at_classical_thermal_displacements_percent_of_harmonic": 21, "four_phonon_percent_of_heat_carrying_phonons_scattering": 10, "tunnelling_percent_of_conductivity": 6}, "ground_state": {"method": "r²SCAN", "program": "dft", "energy_above_hull_meV_per_atom": 0, "magnetic_order": "antiferromagnetic"}, "notes_on_the_results": {"notes": ["The forces are those of the antiferromagnetic state that was calculated, at 0 K. Its spins then have less symmetry than the crystal, so the fit averages the force constants over their domains, and misses the harmonic forces by 0.5%. Heat that the spins carry is left out, and so is their scattering of phonons. That scattering would lower the lattice's part, above all where the spins are disordered. In our test at 300 K, MnF₂, MnO and MnTe, and NiO and Fe₂O₃ with a U, came out at 0.7 to 1.4 times their measured conductivities, but Cr₂O₃ at 3.4 times.", "The conductivity would be 12% higher without four-phonon scattering, and 2% lower in the relaxation-time approximation.", "Our own correction for the longest sound waves, which phono3py's mesh samples poorly, gives 9% of the conductivity.", "Tunnelling isn't calculated again for the mean values without four-phonon scattering, with one isotope of each element and in grains, but is held at 0.48 W/(m K).", "By the fitted force constants, the lowest optical mode at Γ is 118 cm⁻¹, moving the atoms mostly along a, with 84% of its kinetic energy on Ru and 16% on O (16% on O2); and the lowest mode of the waves that double the cell, at q = (0, 0, 1/2), is 77 cm⁻¹, moving the atoms mostly along a, with 60% of its kinetic energy on Ru, 23% on O (16% on O2) and 17% on Ca.", "A separate calculation of its harmonic spectrum, by frozen waves, found no imaginary mode at its own wavevectors.", "The remaining notes are on the crystal's structure and ground state.", "Without a U, the gap in r²SCAN of a compound with moments on an open d shell can be several times too narrow.", "The ground state leaves out spin–orbit coupling, which is strong on Ru, and can change or remove the moments, and with them the order and any gap."]}, "run_times": {"this_property": ["Drawing of randomly displaced supercells: 2 s on 4 vCPUs (AMD EPYC).", "r²SCAN single point, 68 runs (spin-polarised): from 64 s (60 atoms, 3×3×3 k-mesh) to 6.4 min (100 atoms, 48 k-points) on 16 vCPUs (AMD EPYC), summing to 3.1 h.", "PBEsol+U single point, 4 runs (20 atoms, spin-polarised): from 8 s (24 k-points, light settings) to 13 s (40 k-points) on 4 vCPUs (AMD EPYC), summing to 41 s.", "PBEsol+U single point (20 atoms, 180 k-points, spin-polarised): 20 s on 16 vCPUs (AMD EPYC).", "PBEsol+U search for the lowest filling of the orbitals, 2 runs (20 atoms, 12 k-points, spin-polarised, light settings): 8 to 25 s each on 4 vCPUs (AMD EPYC).", "PBEsol+U relaxation (20 atoms, 40 k-points, spin-polarised, 6 steps): 16 s on 16 vCPUs (AMD EPYC).", "PBEsol+U single point with band energies, 3 runs (20 atoms, 180 k-points, spin-polarised): from 15 s (bands at 10 k-points) to 25 s (bands at 104 k-points) on 16 vCPUs (AMD EPYC), summing to 60 s.", "PBEsol+U DFPT permittivity and Born charges with their ground state (20 atoms, 120 k-points, 288-point k-mesh for the field's response in a reduced basis, spin-polarised): 5.2 min on 16 vCPUs (AMD EPYC).", "phono3py and FourPhonon, phonon Boltzmann transport with three-phonon scattering and randomly sampled four-phonon processes, after a fit of force constants to given forces (10 atoms, 1,050 three-phonon q-points): 3.5 min on 16 vCPUs (AMD EPYC).", "Together these used 52 vCPU-hours."]}}